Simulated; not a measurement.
{"material": "Fd-3m MgAl₂O₄(100) on Fm-3m TiN(100)", "what": "A dielectric film's permittivity, and the inverse capacitance of its ideal interface, calculated in r²SCAN+rVV10", "check_against_measurements": "The interface capacitance from this method failed its check against measurements, so it is only an ideal, abrupt interface's and shouldn't be taken for a real device's. On six measured capacitors it did worse than guessing, being about 60 m²/F too low for two of amorphous Al₂O₃, for which sapphire stood in, and from 7 too low to 9 too high for the others. The permittivities were far better than guessing, but also missed the bars that were set beforehand: the static one through a few crystals with soft modes, and the electronic one narrowly.", "cell": {"method": "Both lattices are from r²SCAN+rVV10 in VASP, and the electrode is strained to fit the film. This is the pair's smallest fit, whose faces needn't be those that would grow. The learned potential PET-MAD, with D3's dispersion, relaxed 32 placings and chose the endings and how the two lie. r²SCAN+rVV10 in our DFT code then relaxed the stack to 0.01 eV/Å, within any symmetry that it nearly had, and with the electrode's last 3 Å held where that potential left it. The DFT runs have no spin. It wasn't searched for unstable modes, and nothing tests whether the two would react.", "film": {"bulk_lattice_lengths_A": [8.062, 8.062, 8.062], "atoms": 77, "thickness_between_outer_atoms_A": 22.8, "plane_at_the_interface_before_relaxing": "2 O and 1 Al"}, "electrode": {"bulk_lattice_lengths_A": [4.233, 4.233, 4.233], "atoms": 40, "thickness_between_outer_atoms_A": 9.3, "plane_at_the_interface_before_relaxing": "4 Ti and 4 N", "strain_in_the_plane": "−4.8% and −4.8%"}, "shortest_distance_across": "1.84 Å, from the electrode's Ti to the film's O"}, "definitions": "The permittivity is along the film's normal. For a film of thickness t, 1/C per area is t/(ε ε₀) plus this one interface's inverse capacitance, and a capacitor's other interface adds its own. t counts from where the film would begin if all its atoms had the density of its middle, and each Å by which that plane is moved into the film adds 11.29/ε m²/F. A negative value only means that the film acts thinner than t. The added oxide thickness is the same quantity in Å of SiO₂. The electrode's imperfect screening is included. A small part of that, the Fermi level's rise within its bands, was worked out from its levels outside the program. Here t counts from 1.74 Å above the electrode's highest atom. Our DFT code's own output counts t from the input's dielectric_boundary, midway between the two sides, and lacks that small part, so it prints another value.", "with_relaxed_ions": {"method": "r²SCAN+rVV10, on 5×5 k-points with 0.15 eV of Gaussian smearing. A charged sheet over the film draws in 3×10¹² electrons per cm², and the values come from a straight line through the potential's change in the film. The ions relax in its field, at 0 K, with the film free along its normal and in shear but clamped in its plane. Constant forces cancel those that the first relaxation left.", "program": "Our DFT code (PAW, 500 eV)", "known_error": "The permittivity was a median of 4% from measurements at room temperature, on 39 crystals, but four of the five measured above 30 came out 18 to 110% too high. The inverse capacitance failed its check, and in trials on about 40 stacks a thicker film, a tighter relaxation or an electrode's finer k-mesh moved it by up to 0.8 m²/F, but for one that then fell into another structure.", "warnings": ["Some of these results are doubtful; see the notes after them."], "errors_from_the_lines_bend_and_any_leak_alone": {"permittivity": 0.1, "inverse_capacitance_m2_per_F": 0.3}, "static_permittivity": 7.97, "inverse_interface_capacitance_m2_per_F": 0.6, "added_oxide_thickness_A": 0.2, "notes_on_the_results": {"warnings": ["The gate stack's results may be inaccurate because the permittivity varies by 1.5% near the middle of the film. Use a thicker film of one material."]}}, "with_frozen_ions": {"method": "r²SCAN+rVV10, on 5×5 k-points with 0.15 eV of Gaussian smearing. A charged sheet over the film draws in 3×10¹² electrons per cm², and the values come from a straight line through the potential's change in the film. The ions are frozen.", "program": "Our DFT code (PAW, 500 eV)", "known_error": "The permittivity was 5% too high on average, against 36 measured crystals. This inverse capacitance wasn't compared with measurements. A k-mesh twice as fine moved it by up to 0.3 m²/F on ten electrodes. VASP repeated it within 0.5 on five of the six stacks that had a value in both codes.", "errors_from_the_lines_bend_and_any_leak_alone": {"permittivity": 0.005, "inverse_capacitance_m2_per_F": 0.08}, "electronic_permittivity": 2.94, "inverse_interface_capacitance_m2_per_F": 1.5, "added_oxide_thickness_A": 0.5}, "bulk_crystal": {"method": "The dielectric response of the film's bulk crystal in r²SCAN+rVV10, along the film's normal, at 0 K and in a fixed cell", "program": "our DFT code", "known_error": "Against measurements, the electronic value was 5% too high on average (41 crystals). The static one was a median of 5% off (43), but up to 60% too high where a mode is soft, and over three times too high in rutile.", "pressure_at_this_lattice_GPa": 0.7, "static_permittivity": 7.88, "electronic_permittivity": 2.94}, "structure": {"about": "As relaxed above. The first 77 atoms are the film's.", "cell_in_the_plane_A": [[5.7, 0.0], [0.0, 5.7]], "symbols": "O Al O Mg O O Al Al O O Mg O O Al Al O O Mg O O Al Al O O Mg O O Al Al O O Mg O O Al Al O O Mg O O Al Al O O Mg O O Al Al O O Mg O O Al Al O O Mg O O Al Al O O Mg O O Al Al O O Mg O Al O Ti N Ti N Ti N Ti N Ti N Ti N Ti N Ti N Ti N Ti N Ti N Ti N Ti N Ti N Ti N Ti N Ti N Ti N Ti N Ti N", "positions_A": "4.18 0.34 39.62; 2.86 1.10 39.00; 1.29 1.72 39.06; 5.65 0.22 38.47; 2.82 3.94 37.38; 2.99 1.49 37.25; 1.38 2.73 37.34; 4.25 2.87 37.01; 5.61 1.55 37.00; 5.68 4.10 37.25; 2.91 5.52 36.22; 4.46 2.89 35.20; 1.29 2.83 35.33; 0.07 4.27 35.19; 5.74 1.40 35.16; 1.33 5.67 35.09; 4.47 5.66 35.06; 2.83 2.81 34.16; 0.05 1.24 33.27; 0.07 4.40 33.26; 4.32 -0.04 33.16; 1.48 -0.03 33.15; 2.89 4.39 33.04; 2.90 1.23 33.04; 0.04 2.82 32.15; 1.63 -0.03 31.24; 4.17 -0.04 31.25; 2.90 1.39 31.13; 2.89 4.24 31.13; 4.17 2.82 31.02; 1.62 2.82 31.02; 5.75 -0.03 30.12; 2.90 4.09 29.22; 2.90 1.54 29.22; 1.47 2.82 29.11; 4.32 2.82 29.11; 0.05 1.54 29.00; 5.75 4.09 29.00; 2.90 -0.03 28.10; 4.47 2.82 27.20; 1.32 2.82 27.20; 0.05 4.24 27.09; 0.05 1.39 27.09; 1.32 -0.03 26.98; 4.48 -0.03 26.98; 2.90 2.82 26.08; 5.75 1.24 25.18; 5.75 4.39 25.18; 4.32 -0.03 25.07; 1.47 -0.03 25.07; 2.90 4.40 24.97; 2.90 1.24 24.96; 5.75 2.81 24.06; 1.63 -0.03 23.16; 4.17 -0.03 23.16; 2.90 1.40 23.05; 2.90 4.25 23.06; 4.17 2.83 22.94; 1.64 2.83 22.94; 5.75 5.62 22.05; 2.91 4.09 21.13; 2.91 1.55 21.14; 1.49 2.83 21.02; 4.32 2.83 21.04; 0.07 1.55 21.00; 0.05 4.06 20.90; 2.96 -0.02 20.00; 4.48 2.75 19.07; 1.31 2.74 19.10; 5.69 4.22 18.94; 5.75 1.32 19.20; 1.35 5.65 18.87; 4.58 -0.02 18.99; 2.90 2.73 17.87; 0.23 4.32 17.05; 1.92 5.23 17.14; 2.56 1.16 16.81; 2.78 1.27 6.24; 4.21 5.55 6.00; 4.21 5.55 8.28; 2.78 1.27 8.27; 2.78 1.27 10.39; 4.21 5.55 10.43; 4.20 5.53 12.61; 2.78 1.27 12.61; 2.78 1.28 14.95; 4.23 5.53 14.74; 5.63 1.27 6.24; 1.36 5.55 6.00; 1.36 5.55 8.28; 5.63 1.27 8.27; 5.63 1.27 10.46; 1.35 5.55 10.43; 1.36 5.53 12.62; 5.63 1.27 12.56; 5.62 1.28 14.57; 1.33 5.53 14.77; 2.78 4.12 6.24; 4.21 2.70 6.00; 4.21 2.70 8.28; 2.78 4.12 8.27; 2.78 4.12 10.45; 4.21 2.70 10.43; 4.20 2.71 12.60; 2.78 4.12 12.58; 2.79 4.11 14.71; 4.23 2.70 14.81; 5.63 4.12 6.24; 1.36 2.70 6.00; 1.36 2.70 8.28; 5.63 4.12 8.27; 5.63 4.12 10.37; 1.35 2.70 10.43; 1.36 2.71 12.61; 5.63 4.12 12.54; 5.61 4.12 15.25; 1.32 2.71 14.72"}, "run_times": ["structure search with the learned potential PET-MAD and D3 (117 atoms): 268 s on 16 vCPUs (Intel Xeon).", "r²SCAN+rVV10 relaxation of the stack in our DFT code (117 atoms): 470 s on 16 vCPUs (AMD EPYC).", "r²SCAN+rVV10 gating of the stack with frozen ions in our DFT code (117 atoms): 573 s on 16 vCPUs (AMD EPYC).", "r²SCAN+rVV10 gating of the stack with relaxed ions in our DFT code (117 atoms): 1,197 s on 32 vCPUs (AMD EPYC).", "r²SCAN+rVV10 dielectric response of the bulk crystal in our DFT code (14 atoms): 46 s on 16 vCPUs (AMD EPYC)."]}